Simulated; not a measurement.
{"reaction": "[Cu(NH₃)₃(H₂O)₃]³⁺ + e⁻ ⇌ [Cu(NH₃)₃(H₂O)₂]²⁺ + H₂O", "what": "Reduction of Cu(III) with 3 × ammonia, at a net charge of +3, to Cu(II), with no proton", "ligand": {"name": "ammonia", "as_a_neutral_molecule": "NH₃", "SMILES_without_its_movable_protons,_and_with_its_donors_numbered": "[NH3:1]"}, "about": "An equilibrium in water at 25 °C and infinite dilution, of the sort that decides what wet etches, cleans and polishes dissolve and keep in solution. A complex here has one central atom, and is given in its lowest form found, with whatever number of bound waters that has. Ions and ligands are crossed to fill series, so many of these species would really precipitate, polymerise or react further, or form too slowly to be seen, and none of that is considered.", "series": ["Reduction of M(III) with 3 × ammonia, at a net charge of +3, to M(II), with no proton", "Reduction of Cu(III) with 3 × L, at a net charge of +3, to Cu(II), with no proton", "Reduction of Cu(III) with n × ammonia, at a net charge of +3, to Cu(II), with no proton", "Reduction of Cu(III) with 3 × ammonia, at a net charge of q, to Cu(II), with no proton"], "method": {"solvent": "There are two models of the water, both inside a continuum. The fuller one gives each solute 12 explicit outer waters, beyond any that are bound to its centre. The other has no outer waters. The continuum has no hydrogen bonds, and hydrates small or highly charged ions too weakly, so without outer waters a reaction that neutralises charge is often too favourable by many powers of ten.", "structures": "The learned potential OrbMol-v2, with a cheap continuum and corrections from DFT, searched the number of bound waters, the donors, the protons' places, the shape and the conformation. The lowest forms were then relaxed in B3LYP-D4 by PySCF, in C-PCM water with SMD's radii, with def2-SVP on H to F, def2-TZVP on heavier atoms (less the main groups' f functions), and diffuse functions on N, chalcogens and halogens. They were ranked by their free energy in ωB97M-V, the main method, less 8 kJ/mol for each bound water, which is our estimate of its gain from outer waters. The lowest was given outer waters, as were any close second and any likely form with one or two more bound waters, which may last only among outer ones. The lowest of those was then taken, by that method and the potential's vibrations, or by DFT's own where those were in doubt. It's used in every method. The model with no outer waters uses the form from which that cluster was begun, which needn't be its own lowest. Except under its clusters, a species is described below as it is with no outer waters.", "outer_waters": "The learned potential searched about 250 arrangements of the outer waters on that form, and B3LYP-D4 relaxed the whole of the likeliest cluster in which the solute keeps its protons and ligands. Its vibrations are from one-sided differences of DFT's forces, less the potential's estimate of their anharmonic error. A solute X has the chemical potential of X(H₂O)₁₂, less that of (H₂O)₁₂ at a twelfth of the liquid's concentration. One minimum so stands for the liquid's many arrangements. Bound waters may come off as it relaxes, which leaves more than 12 outer ones, and those further ones are subtracted at water's own chemical potential. The solute's conformation isn't searched again among the waters, so it may keep an inner hydrogen bond that they would really open. A free ligand, or an ion with only water's ligands, usually has the mean of two or three independent searches. Any CCSD(T) value with outer waters is ωB97M-V's, plus what CCSD(T) changes in the reaction without them, in which each proton is for this counted as H₃O⁺ less H₂O. There is none if a species has another form among the waters.", "free_energies": "All methods share the terms for nuclear motion: a rigid rotor with B3LYP-D4's unscaled harmonic vibrations, from differences of its forces, with Grimme's free-rotor entropy for modes under about 100 cm⁻¹. Small imaginary wavenumbers, which waters' nearly free turns often give, count as real. The terms include the spin's multiplicity and the symmetry number, which for a complex and its clusters is that of its donors on the nearest ideal polyhedron, halved if it's chiral and its ligand isn't. A linear complex has the whole molecule's, if that is larger. Other forms, conformers and orbital degeneracy aren't counted. Solutes are at 1 mol/L, and water is the pure liquid.", "energies": "Final energies are single points by PySCF, in the def2-TZVPD basis with density fitting, in SMD's continuum of water at 25 °C, with SMD18's radii for Br and I and at least 2 Å for each metal. Elements past Kr have def2's scalar-relativistic core potentials, and there is no other relativity, no spin–orbit coupling and no counterpoise correction. The second continuum is C-PCM, with 1.2 times the van der Waals radii (1.32 Å for H, and at least 2.4 Å for metals) and no surface tensions. The values in a vacuum are on the same structures. There most ions with two or more negative charges don't bind their last electrons, which only the basis holds in. Open shells are unrestricted. Several fillings of the centre's open shell were tried where its levels lie close.", "water": "With outer waters, a water molecule's chemical potential is the step from (H₂O)₁₂ to (H₂O)₁₃, by the means of about 16 searches of each. Without them, it's that of one molecule in the continuum, at 55.34 mol/L.", "protons": "With outer waters, the proton's chemical potential is calculated, as the step from (H₂O)₁₂ to H⁺(H₂O)₁₂. Without them it isn't calculated: its hydration free energy is −1112.5 kJ/mol, which Tissandier and colleagues derived from measurements (as given by Kelly, Cramer and Truhlar, J. Phys. Chem. B 111, 408).", "electrons": "The electron is at the standard hydrogen electrode, with H₂ gas at 1 bar calculated in the same method.", "properties": "Charges, spins and Wiberg's bond orders are of ωB97M-V's orbitals in SMD, in intrinsic atomic orbitals that are built on the free atoms' Hartree–Fock orbitals. The frontier levels are that calculation's too, where the lowest empty one is often a diffuse state, and the dipole is about the centre of mass.", "tests": "Of 464 species that were searched again with twice the starts, 13 came out over 14 kJ/mol lower with outer waters, which is 2.5 powers of ten in a constant, and 13 as much higher. The largest fall was 25 kJ/mol. Of 925 searches of outer waters on ions that had several, 1 ended over 25 kJ/mol above their middle one, or the lower of two. Such a stray is left out, but wouldn't be noticed in a complex with a ligand, which nearly always has only one. In 189 reactions with no outer waters, ωB97M-V/def2-QZVPPD was 2.9 kJ/mol from the main method on average (4.2% of their free energies' mean size). In 189 reactions with no outer waters, ωB97M-V by Psi4 was 0.9 kJ/mol from the main method on average (1.3% of their free energies' mean size).", "runs": "The runs below include those on rival forms, whose warnings needn't apply to the forms that are used."}, "results": [{"model": "with 12 outer waters", "equation": "[Cu(NH₃)₃(H₂O)₃]³⁺ + e⁻ ⇌ [Cu(NH₃)₃(H₂O)₂]²⁺ + H₂O", "known_error": "Against 76 potentials that were measured, or follow from measured constants, ωB97M-V's values with 12 outer waters were 0.20 V off on average (34% of their mean size), with a mean error of +0.12. The other methods' average misses were: PBE0-D3(BJ) 0.19, r²SCAN-D4 0.31, CCSD(T) 0.08 (on 12). Between like-charged cases that differ only in the ion or the ligand, the 104 changes were off by 35% of their measured mean size, and 96% of the 83 of 0.2 V or more had the right sign. Within one oxidation state, the 46 changes were off by 14% of their measured mean size, and 100% of the 35 of 0.2 V or more had the right sign. The check of ωB97M-V, whose marks were 0.3 V, 50% and 85%, was passed. For the 11 with this case's charges, the mean error was +0.10, with a standard deviation of 0.11. For the 5 with this ligand, the mean error was +0.09, with a standard deviation of 0.03. Too few have this ion to give an error for those.", "scatter": "Independent searches of one solute's outer waters scatter by about 6 kJ/mol, which here is a standard deviation of about 0.08 in the value.", "standard potential against the hydrogen electrode, in V": {"ωB97M-V": 2.39, "PBE0-D3(BJ)": 2.37, "r²SCAN-D4": 1.74}, "agreement": "The 3 methods agree in sign, and span 0.65, or 27% of ωB97M-V's value. They share the structures and the model of the water, whose errors aren't in that spread."}, {"model": "with no outer waters", "equation": "[Cu(NH₃)₃(H₂O)₃]³⁺ + e⁻ ⇌ [Cu(NH₃)₃(H₂O)₂]²⁺ + H₂O", "known_error": "Against 76 potentials that were measured, or follow from measured constants, ωB97M-V's values with no outer waters were 0.47 V off on average (83% of their mean size), with a mean error of +0.43. The other methods' average misses were: PBE0-D3(BJ) 0.36, r²SCAN-D4 0.27, LC-ωPBE-D3(BJ) 0.44, CCSD(T) 0.29 (on 12). Between like-charged cases that differ only in the ion or the ligand, the 104 changes were off by 29% of their measured mean size, and 99% of the 83 of 0.2 V or more had the right sign. Within one oxidation state, the 46 changes were off by 18% of their measured mean size, and 100% of the 35 of 0.2 V or more had the right sign. The check of ωB97M-V, whose marks were 0.3 V, 50% and 85%, was missed. For the 11 with this case's charges, the mean error was +0.71, with a standard deviation of 0.29. For the 5 with this ligand, the mean error was +0.44, with a standard deviation of 0.12. Too few have this ion to give an error for those.", "standard potential against the hydrogen electrode, in V": {"ωB97M-V": 3.01, "PBE0-D3(BJ)": 2.75, "r²SCAN-D4": 2.16, "LC-ωPBE-D3(BJ)": 2.8}, "agreement": "The 4 methods agree in sign, and span 0.85, or 28% of ωB97M-V's value. They share the structures and the model of the water, whose errors aren't in that spread.", "in_another_continuum": {"ωB97M-V in C-PCM": 3.31}}], "free_energy's_parts_kJ_per_mol, with H₂ as the reductant": {"ωB97M-V energy in a vacuum": -122.8, "ωB97M-V SMD solvation": 1010.3, "the protons' cited hydration": -1112.5, "B3LYP-D4 nuclear motion, with spin and symmetry": -65.4, "total with no outer waters": -290.5, "ωB97M-V change to the model with outer waters": 59.4, "total with 12 outer waters": -231.0}, "species": [{"species": "[Cu(NH₃)₃(H₂O)₃]³⁺", "spin": "singlet", "spins_tried": ["singlet", "triplet"], "coordination_number": 6, "shape": "octahedral", "opposite_each_other": ["H₂O and H₂O", "H₂O and NH₃", "NH₃ and NH₃"], "bonds_to_the_centre": [{"donor": "NH₃", "B3LYP-D4_lengths_Å": [1.912, 1.912, 1.913], "ωB97M-V_bond_orders": [0.37, 0.37, 0.42]}, {"donor": "H₂O", "B3LYP-D4_lengths_Å": [1.945, 2.356, 2.357], "ωB97M-V_bond_orders": [0.22, 0.07, 0.06]}], "ωB97M-V_charges_e": {"Cu": 1.52, "NH₃, on average": 0.4, "H₂O, on average": 0.1}, "most_positive_proton": {"on": "O", "ωB97M-V_charge_e": 0.459, "B3LYP-D4_bond_length_Å": 0.976}, "ωB97M-V_levels_eV": {"highest filled": -11.825, "lowest empty": -3.439}, "ωB97M-V_dipole_D": 1.77, "ωB97M-V_SMD_solvation_energy_kJ_per_mol": -1915.4, "B3LYP-D4_zero_point_energy_kJ_per_mol": 506.4, "symmetry_number": 2, "searched": {"relaxations by the learned potential": 352, "constitutions ranked by DFT": 15, "forms that DFT began to relax": 19}, "other_forms": [{"form": "[Cu(NH₃)₃(H₂O)₃]³⁺", "spin": "triplet", "shape": "octahedral", "donors": {"NH₃": 3, "H₂O": 3}, "free_energy_above_it_with_no_outer_waters_kJ_per_mol": {"ωB97M-V": 4.0, "PBE0-D3(BJ)": -0.2, "r²SCAN-D4": -5.4, "LC-ωPBE-D3(BJ)": 8.9}}, {"form": "[Cu(NH₃)₃(H₂O)₂]³⁺", "spin": "singlet", "shape": "square pyramidal", "donors": {"NH₃": 3, "H₂O": 2}, "free_energy_above_it_with_no_outer_waters_kJ_per_mol": {"ωB97M-V": 6.9, "PBE0-D3(BJ)": 4.6, "r²SCAN-D4": 7.8, "LC-ωPBE-D3(BJ)": 3.3}}], "B3LYP-D4_harmonic_wavenumbers_cm⁻¹": "55 71 81 92 99 107 133 143 153 163 184 204 229 256 269 279 293 301 303 384 416 453 473 529 551 701 771 797 810 812 849 860 873 1256 1272 1311 1542 1547 1553 1561 1562 1573 1579 1583 1597 3403 3404 3415 3523 3530 3531 3532 3533 3534 3674 3749 3758 3775 3834 3838", "B3LYP-D4_atoms_Å": "Cu 0.000 0.000 0.000; N -0.386 -0.021 1.874; H 0.209 -0.740 2.306; H -0.186 0.891 2.302; H -1.372 -0.245 2.051; N -1.420 -1.249 -0.279; H -1.321 -2.078 0.318; H -1.378 -1.533 -1.264; H -2.326 -0.798 -0.097; N 1.435 1.219 0.332; H 2.077 0.850 1.044; H 1.060 2.124 0.643; H 1.955 1.360 -0.542; O 1.501 -1.811 0.132; O 0.308 -0.005 -1.920; O -1.403 1.837 -0.465; H 2.444 -1.612 0.021; H 1.335 -2.554 -0.471; H 0.284 0.882 -2.327; H 1.165 -0.405 -2.165; H -1.833 2.239 0.306; H -2.123 1.676 -1.095", "forms_compared_with_outer_waters": {"about": "Each is from its own search, and as DFT left it. Their free energies are by ωB97M-V and the learned potential's vibrations, and are unsure by about 10 kJ/mol. ", "forms": [{"form": "[Cu(NH₃)₃(H₂O)₃]³⁺", "spin": "singlet", "shape": "octahedral", "donors": {"NH₃": 3, "H₂O": 3}, "free_energy_kJ_per_mol": 0}, {"form": "[Cu(NH₃)₃(H₂O)₃]³⁺", "spin": "triplet", "shape": "octahedral", "donors": {"NH₃": 3, "H₂O": 3}, "free_energy_kJ_per_mol": 14}]}, "its_clusters_with_outer_waters": [{"hydrogen_bonds_given_to_the_outer_waters": 13, "hydrogen_bonds_taken_from_them": 2, "ωB97M-V_charge_on_them_e": 0.69, "B3LYP-D4_bonds_to_the_centre_Å": {"NH₃": [1.908, 1.916, 1.916], "H₂O": [1.899, 2.518, 2.531]}, "ωB97M-V_chemical_potential_less_that_with_no_outer_waters_kJ_per_mol": -52.0}], "the_first_cluster's_B3LYP-D4_atoms_Å": "Cu 0.000 0.000 0.000; N -0.852 -0.154 1.700; H -0.363 -0.885 2.250; H -0.798 0.736 2.203; H -1.857 -0.405 1.587; N -1.276 -1.182 -0.803; H -0.742 -1.972 -1.202; H -1.756 -0.680 -1.573; H -1.991 -1.535 -0.159; N 1.272 1.192 0.796; H 1.799 0.723 1.558; H 0.768 2.010 1.184; H 1.934 1.519 0.088; O 1.472 -2.011 0.360; O 0.799 0.131 -1.718; O -1.478 2.019 -0.381; H 2.430 -1.796 0.339; H 1.291 -2.596 -0.406; H 0.502 1.006 -2.164; H 1.815 0.132 -1.698; H -1.306 2.582 0.407; H -2.437 1.804 -0.392; O 0.859 -2.128 2.954; H 0.756 -2.963 3.433; H 1.093 -2.356 2.019; O -0.090 2.349 -2.662; H -0.672 2.181 -3.437; H -0.701 2.419 -1.887; O 0.465 -3.345 -1.835; H 0.886 -3.200 -2.697; H 0.250 -4.290 -1.813; O -2.923 -0.043 -2.910; H -2.573 0.566 -3.603; H -3.402 -0.736 -3.389; O -1.830 1.709 -4.746; H -1.435 1.308 -5.537; H -2.406 2.415 -5.081; O 0.264 5.954 1.499; H 1.220 6.077 1.382; H -0.130 6.358 0.709; O -3.516 -0.914 1.126; H -4.180 -1.071 1.814; H -3.878 -0.204 0.543; O 4.046 -1.029 0.671; H 4.840 -1.561 0.827; H 3.755 -0.687 1.552; O -0.436 3.323 1.792; H -0.185 4.275 1.698; H -0.827 3.236 2.674; O -4.038 1.050 -0.694; H -4.842 1.572 -0.837; H -3.782 0.678 -1.575; O 2.746 -0.152 2.894; H 3.067 0.243 3.718; H 2.131 -0.881 3.147; O 3.394 0.218 -1.664; H 3.809 -0.256 -2.401; H 3.718 -0.226 -0.843"}, {"species": "[Cu(NH₃)₃(H₂O)₂]²⁺", "spin": "doublet", "spins_tried": ["doublet"], "ωB97M-V_⟨S²⟩": 0.752, "coordination_number": 5, "shape": "square pyramidal", "opposite_each_other": ["H₂O and NH₃", "NH₃ and NH₃"], "bonds_to_the_centre": [{"donor": "NH₃", "B3LYP-D4_lengths_Å": [2.017, 2.019, 2.043], "ωB97M-V_bond_orders": [0.25, 0.25, 0.26]}, {"donor": "H₂O", "B3LYP-D4_lengths_Å": [2.109, 2.301], "ωB97M-V_bond_orders": [0.14, 0.07]}], "ωB97M-V_charges_e": {"Cu": 1.38, "NH₃, on average": 0.17, "H₂O, on average": 0.06}, "ωB97M-V_spin_on_the_centre": 0.7, "most_positive_proton": {"on": "O", "ωB97M-V_charge_e": 0.436, "B3LYP-D4_bond_length_Å": 0.972}, "ωB97M-V_levels_eV": {"highest filled": -10.279, "lowest empty": -0.582}, "ωB97M-V_dipole_D": 1.14, "ωB97M-V_SMD_solvation_energy_kJ_per_mol": -874.3, "B3LYP-D4_zero_point_energy_kJ_per_mol": 431.1, "symmetry_number": 1, "searched": {"relaxations by the learned potential": 352, "constitutions ranked by DFT": 12, "forms that DFT began to relax": 9}, "other_forms": [{"form": "[Cu(NH₃)₃(H₂O)₃]²⁺", "spin": "doublet", "shape": "octahedral", "donors": {"NH₃": 3, "H₂O": 3}, "free_energy_above_it_with_no_outer_waters_kJ_per_mol": {"ωB97M-V": 2.5, "PBE0-D3(BJ)": 4.3, "r²SCAN-D4": 2.7, "LC-ωPBE-D3(BJ)": 6.8}}, {"form": "[Cu(NH₃)₃(H₂O)]²⁺", "spin": "doublet", "shape": "square planar", "donors": {"NH₃": 3, "H₂O": 1}, "free_energy_above_it_with_no_outer_waters_kJ_per_mol": {"ωB97M-V": 7.9, "PBE0-D3(BJ)": 5.8, "r²SCAN-D4": 8.9, "LC-ωPBE-D3(BJ)": 4.1}}], "B3LYP-D4_harmonic_wavenumbers_cm⁻¹": "65i 53i 52 58 68 82 91 112 152 205 212 223 256 260 314 366 410 424 434 440 587 596 616 646 668 686 723 1215 1232 1235 1577 1578 1580 1581 1585 1592 1593 1631 3446 3448 3450 3556 3557 3558 3561 3563 3566 3748 3760 3821 3836", "B3LYP-D4_atoms_Å": "Cu 0.000 0.000 0.000; N -1.315 -1.522 -0.152; H -0.962 -2.372 0.298; H -2.217 -1.306 0.281; H -1.502 -1.757 -1.130; N 1.199 -0.810 -1.443; H 0.737 -1.534 -1.999; H 2.030 -1.236 -1.022; H 1.527 -0.092 -2.095; N 1.364 1.453 0.323; H 1.715 1.850 -0.553; H 0.986 2.229 0.873; H 2.175 1.090 0.833; O -0.795 0.451 1.900; O -1.378 1.367 -1.235; H -1.658 0.065 2.125; H -0.879 1.395 2.116; H -1.070 2.285 -1.303; H -2.276 1.437 -0.873", "forms_compared_with_outer_waters": {"about": "Each is from its own search, and as DFT left it. Their free energies are by ωB97M-V and the learned potential's vibrations, and are unsure by about 10 kJ/mol. ", "forms": [{"form": "[Cu(NH₃)₃(H₂O)₂]²⁺", "spin": "doublet", "shape": "square pyramidal", "donors": {"NH₃": 3, "H₂O": 2}, "free_energy_kJ_per_mol": 0}, {"form": "[Cu(NH₃)₃(H₂O)₃]²⁺", "spin": "doublet", "shape": "octahedral", "donors": {"NH₃": 3, "H₂O": 3}, "free_energy_kJ_per_mol": 0}]}, "its_clusters_with_outer_waters": [{"hydrogen_bonds_given_to_the_outer_waters": 9, "hydrogen_bonds_taken_from_them": 2, "ωB97M-V_charge_on_them_e": 0.34, "B3LYP-D4_bonds_to_the_centre_Å": {"NH₃": [2.019, 2.027, 2.038], "H₂O": [2.088, 2.316]}, "ωB97M-V_chemical_potential_less_that_with_no_outer_waters_kJ_per_mol": -8.7}], "the_first_cluster's_B3LYP-D4_atoms_Å": "Cu 0.000 0.000 0.000; N -1.113 -1.694 0.044; H -0.598 -2.414 0.565; H -2.008 -1.560 0.522; H -1.311 -2.061 -0.888; N 1.110 -0.755 -1.533; H 0.522 -1.205 -2.238; H 1.758 -1.459 -1.157; H 1.659 -0.040 -2.014; N 1.385 1.438 0.300; H 1.643 1.928 -0.565; H 1.083 2.148 0.969; H 2.226 0.990 0.682; O -0.854 0.589 1.812; O -1.574 1.164 -1.238; H -1.760 0.204 1.952; H -0.967 1.574 1.807; H -1.316 2.116 -1.239; H -2.481 1.136 -0.850; O -1.154 3.285 1.543; H -0.865 3.524 0.627; H -0.682 3.886 2.140; O -3.293 -0.530 1.916; H -3.728 0.042 1.235; H -3.836 -0.456 2.714; O -3.896 3.447 1.380; H -4.129 4.272 0.928; H -2.914 3.476 1.482; O -4.061 1.167 -0.051; H -4.866 1.100 -0.586; H -4.103 2.047 0.411; O 1.179 -0.817 3.189; H 0.472 -0.247 2.819; H 1.987 -0.586 2.676; O 3.403 -0.398 1.545; H 4.286 -0.434 1.941; H 3.310 -1.228 1.016; O 2.751 -2.650 0.120; H 2.060 -2.983 0.747; H 3.381 -3.378 0.008; O 0.751 -3.185 1.898; H 0.872 -2.380 2.467; H 0.796 -3.945 2.497; O 1.702 2.974 -2.278; H 2.336 3.638 -2.586; H 1.531 2.379 -3.055; O -0.605 3.723 -1.097; H -1.036 4.460 -1.554; H 0.256 3.564 -1.566; O -1.170 0.037 -3.664; H -1.405 0.459 -2.797; H -1.903 0.246 -4.261; O 1.147 1.305 -4.346; H 0.310 0.818 -4.134; H 1.819 0.616 -4.462"}], "run_times": ["a search by a learned potential (OrbMol-v2, with a cheap continuum), with single points and forces by B3LYP-D4 in C-PCM water in PySCF, 3 runs (22 atoms): 250 to 330 s each on 8 vCPUs (AMD EPYC).", "relaxation of the likeliest forms by B3LYP-D4 in C-PCM water, in PySCF, 3 runs (22 atoms): 543 to 929 s each on 8 vCPUs (AMD EPYC).", "a search by a learned potential (OrbMol-v2, with a cheap continuum), with single points by B3LYP-D4 in C-PCM water in PySCF, 2 runs (3 to 22 atoms): 18 to 321 s each on 8 vCPUs (AMD EPYC).", "relaxation of the likeliest forms by B3LYP-D4 in C-PCM water, in PySCF (3 atoms): 17 s on 4 vCPUs (AMD EPYC).", "vibrations by B3LYP-D4 in C-PCM water, in PySCF, 2 runs (2 to 3 atoms): 5 to 7 s each on 4 vCPUs (AMD EPYC).", "def2-TZVPD single points in PySCF, in four functionals in SMD water, and in ωB97M-V also in C-PCM and a vacuum, 14 runs (2 to 22 atoms): 5 to 940 s each on 4 vCPUs (AMD EPYC).", "vibrations by B3LYP-D4 in C-PCM water, in PySCF, 6 runs (16 to 22 atoms): 168 to 531 s each on 16 vCPUs (AMD EPYC, Intel Xeon).", "a search of outer waters by a learned potential (OrbMol-v2, with a cheap continuum), 4 runs (55 to 58 atoms): 966 to 1,133 s each on 32 vCPUs (AMD EPYC).", "relaxation with outer waters by B3LYP-D4 in C-PCM water, in PySCF, 4 runs (55 to 58 atoms): 1,163 to 1,545 s each on 16 vCPUs (AMD EPYC).", "def2-TZVPD single points in PySCF, in three functionals in SMD water, 4 runs (55 to 58 atoms): 1,377 to 1,941 s each on 16 vCPUs (AMD EPYC).", "vibrations with outer waters by B3LYP-D4 in C-PCM water, in PySCF, 5 runs (55 to 58 atoms): 1,445 to 4,196 s each on 32 vCPUs (AMD EPYC, Intel Xeon).", "relaxation by B3LYP-D4 in C-PCM water, in PySCF (2 atoms): 17 s on 4 vCPUs (AMD EPYC)."]}